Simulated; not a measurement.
{"what": "Decomposition of SiClF3 in the gas", "formula": "SiClF3", "about": "The first step by which one uncharged molecule falls into two, in the gas, which competes with atomic layer deposition. Routes of several steps, chains of radicals, reactions between molecules and those on surfaces weren't searched, and any of them can be far faster. The molecule is a precursor, a co-reactant or a possible by-product of a cycle that deposits a conductor, and may never have been made. Formulas show which atoms are joined, and no multiple bonds.", "method": {"program": "Our DFT code, in Gaussian basis sets, with all electrons and scalar relativity (X2C), but for the values that are marked as in plane waves.", "search": "The learned potential OrbMol-v2 searched each species' shapes, conformers and spins. It also ranked the breaking of every bond outside a ring, and the usual eliminations, in which an atom or group moves through a ring of up to six to another that then leaves. It sought the saddles of up to six with low products. DFT followed the loss of each ligand from a metal, and what the potential found likeliest of the rest. Retro-ene steps, those that break two bonds of a ring, and most within one alkyl group weren't searched.", "structures": "The lowest few forms of each low spin, and the saddles, were relaxed in PBE0-D3(BJ), which also gave the harmonic vibrations. That used x2c-TZVPPall on C and H, and the energies' basis on other atoms.", "energies": "Single points on those structures, each with a search for lower electronic states, in x2c-TZVPPall (quadruple zeta from K on) with added diffuse functions, and with no counterpoise correction. Open shells are unrestricted, and so is a singlet where that lowers it. Each species has the spin that is lowest in ωB97M-V, which is the main method, and a saddle has the molecule's. ωB97M(2) is a double hybrid, which can fail badly for a partly filled d shell.", "CCSD(T)": "On restricted Hartree–Fock orbitals, in x2c-TZVPPall, plus MP2's change on going to x2c-QZVPPall with added diffuse functions. Hf to Hg instead have cc-pwCVTZ-PP and cc-pwCVQZ-PP, with core potentials. The valence is correlated, with any shells just under it. It isn't extrapolated to a complete basis.", "ωB97M-V in PySCF": "A repeat in a second code, PySCF, on the same structures, in def2-TZVPPD, which has core potentials beyond Kr and otherwise no relativity.", "plane_waves": "Four functionals that are used on metals' surfaces are shown for comparison, and enter no rate. They are PAW single points on the same structures and spins, with 10 Å or more between periodic images, and cutoffs centred on 510 or 570 eV. RPBE has no dispersion, and optB88-vdW is close kin to rev-vdW-DF2, so their agreement shows little.", "thermal_terms": "An ideal gas of rigid rotors with unscaled harmonic vibrations, in one conformer. The entropy of modes under about 100 cm⁻¹ is damped by Grimme's formula. All the methods share these terms, and the spin–orbit shift.", "charges_and_bond_orders": "Intrinsic charges come from our DFT code's own form of intrinsic atomic orbitals, and bond orders are Wiberg–Mayer indices in similar orbitals.", "rates": "A channel with a saddle has transition-state theory's rate, with no tunnelling. One without is a rough ceiling, as no path was calculated: the equilibrium constant, times the rate at which its products would rejoin at every collision of hard spheres 5 Å across. That ceiling and kT/h cap every channel. A barrier to rejoining, a change of spin or the need to line up can make the real rate lower by powers of ten. Each is then slowed to 100 Pa of N2 by Lindemann and Hinshelwood's formula, with strong collisions and harmonic states. They're forward rates alone, and an error of 10 kJ/mol changes one 8-fold at 300 °C. The shared entropies' error can be tenfold too, and isn't in the spread."}, "check_against_measurements": "On 36 measured main-group bond enthalpies (nearly all to H, halogens or alkyls, and none of them to Ga or In), ωB97M-V is off by a mean of 10 kJ/mol (3.1%), and passes the marks that were set beforehand. Against 5 measured rates of silanes' and aluminium alkyls' eliminations at high pressure, the rates were off by a mean factor of 18.1 in ωB97M-V, 19.8 in PBE0-D3(BJ) and 86.0 in r²SCAN-D4. As free-energy barriers, in ωB97M-V, 8 differences between them of over 0.2 eV (0.68 on average) were 29% off, and 100% had the right sign. So ωB97M-V missed our pass mark (tenfold, with differences under 50% off and 85% right in sign). No transition metal's rate was checked, nor the slowing at low pressure.", "searched": {"starts_of_the_molecule": 16, "channels_ranked_by_the_learned_potential": 4, "saddles_sought": 0, "saddles_that_it_found": 0}, "channels": [{"reaction": "SiClF3 → SiF3 + Cl", "how": "a covalent bond breaks", "products_less_the_molecule": {"enthalpy_at_298_K_kJ_per_mol": {"ωB97M-V": 497.4, "PBE0-D3(BJ)": 478.7, "r²SCAN-D4": 480.1, "ωB97M(2)": 489.2, "CCSD(T)": 488.2, "ωB97M-V in PySCF": 498.0}, "agreement": "They agree on its sign, and span 19 kJ/mol, or 4% of ωB97M-V's.", "the_same_in_plane_waves": {"rev-vdW-DF2": 469.0, "r²SCAN+rVV10": 482.6, "optB88-vdW": 464.8, "RPBE": 443.4}, "spin–orbit_shift_within_those_kJ_per_mol (only degenerate radicals' and atoms' first-order lowering)": -3.7, "PBE0-D3(BJ)_entropy_at_298_K_and_1_bar_J_per_mol_K": 141}, "ceiling_on_the_forward_rate_at_300_°C": {"log10_per_s_in_100_Pa_of_N2": {"ωB97M-V": -28.8, "PBE0-D3(BJ)": -27.2, "r²SCAN-D4": -27.3, "ωB97M(2)": -28.1, "CCSD(T)": -28.0}, "in_ωB97M-V": {"at_high_pressure": {"log10_per_s": -28.1, "Arrhenius_energy_kJ_per_mol": 496, "log10_of_the_prefactor_per_s": 17.0}, "log10_of_the_share_of_10_Pa_of_this_reactant_that_this_step_alone_would_split_at_equilibrium": -17.0}}}], "these_channels_together": {"conditions": "10 Pa of the vapour in 100 Pa of N2. In ωB97M-V at 300 °C the fastest is SiClF3 → SiF3 + Cl, which has only a ceiling. It's for single molecules, with no oligomer counted.", "fastest_of_them_at_300_°C": "the same in every method", "log10_of_the_ceiling_on_the_forward_rate_per_s": {"100 °C": {"ωB97M-V": -52.6, "PBE0-D3(BJ)": -50.0, "r²SCAN-D4": -50.2, "ωB97M(2)": -51.5, "CCSD(T)": -51.3}, "200 °C": {"ωB97M-V": -38.1, "PBE0-D3(BJ)": -36.1, "r²SCAN-D4": -36.3, "ωB97M(2)": -37.3, "CCSD(T)": -37.1}, "300 °C": {"ωB97M-V": -28.8, "PBE0-D3(BJ)": -27.2, "r²SCAN-D4": -27.3, "ωB97M(2)": -28.1, "CCSD(T)": -28.0}, "400 °C": {"ωB97M-V": -22.4, "PBE0-D3(BJ)": -21.0, "r²SCAN-D4": -21.1, "ωB97M(2)": -21.8, "CCSD(T)": -21.7}}, "spread_across_methods_in_powers_of_ten": {"100 °C": 2.6, "200 °C": 2.0, "300 °C": 1.6, "400 °C": 1.4}, "°C_at_which_the_ceiling_on_the_forward_rate_reaches_0.01_per_s": {"ωB97M-V": "over 800", "PBE0-D3(BJ)": "over 800", "r²SCAN-D4": "over 800", "ωB97M(2)": "over 800", "CCSD(T)": "over 800"}, "°C_at_which_SiClF3 → SiF3 + Cl_alone_would_split_1%_of_10_Pa_of_its_reactant_at_equilibrium": {"ωB97M-V": "over 800", "PBE0-D3(BJ)": "over 800", "r²SCAN-D4": "over 800", "ωB97M(2)": "over 800", "CCSD(T)": "over 800"}}, "species": [{"species": "SiClF3", "spin_in_ωB97M-V": "singlet", "in_PBE0-D3(BJ)": {"bond_lengths_Å": {"Si–F": [1.57], "Si–Cl": [2.0]}, "dipole_moment_D": 0.66, "highest_filled_level_eV": -10.47, "orbital_gap_eV": 9.95, "zero_point_energy_kJ_per_mol": 29.5, "entropy_at_298_K_J_per_mol_K": 308, "atoms_Å": "F 0.000 0.000 0.000; Si 0.198 -0.398 -1.501; F -1.210 -0.640 -2.142; F 1.008 -1.737 -1.559; Cl 1.171 1.047 -2.483"}}, {"species": "Cl", "spin_in_ωB97M-V": "doublet"}, {"species": "SiF3", "spin_in_ωB97M-V": "doublet", "in_PBE0-D3(BJ)": {"bond_lengths_Å": {"Si–F": [1.58]}, "atoms_Å": "F 0.000 0.000 0.000; Si -0.700 -0.562 -1.301; F -0.827 -2.131 -1.149; F -2.160 0.041 -1.370"}}], "relaxed_again_in_plane_waves": {"method": "From the same search, relaxed in rev-vdW-DF2 with the spin held, and with vibrations by finite differences. Its entropy is harmonic, at 1 bar, with softer modes raised to 50 cm⁻¹.", "species": [{"species": "SiClF3", "in_rev-vdW-DF2": {"spin": "singlet", "entropy_at_298_K_J_per_mol_K": 309, "wavenumbers_cm⁻¹_(imaginary_as_negative)": "209 209 326 326 331 564 838 964 964"}}]}, "run_times": ["search over shapes, conformers and spins, with the learned potential OrbMol-v2, 2 runs (4 to 5 atoms): 13 to 15 s each on 4 vCPUs (AMD EPYC).", "rev-vdW-DF2 relaxations and vibrations in plane waves, in our DFT code (5 atoms): 306 s on 8 vCPUs (AMD EPYC).", "single points in four functionals in plane waves, in our DFT code, 4 runs (1 to 5 atoms): 63 to 276 s each on 8 vCPUs (AMD EPYC).", "PBE0-D3(BJ) relaxations and vibrations, in our DFT code, 3 runs (1 to 5 atoms): 5 to 58 s each on 4 vCPUs (AMD EPYC).", "single points in four functionals, with PBE0's charges and bond orders, in our DFT code, 3 runs (1 to 5 atoms): 4 to 27 s each on 4 vCPUs (AMD EPYC).", "survey of the ways to fall apart, with the learned potential OrbMol-v2 (5 atoms): 24 s on 4 vCPUs (Intel Xeon).", "CCSD(T) in a triple-zeta basis, and MP2 in a quadruple-zeta one, in our DFT code (5 atoms): 11 s on 8 vCPUs (AMD EPYC).", "CCSD(T) in a triple-zeta basis, and MP2 in a quadruple-zeta one, in our DFT code, 2 runs (1 to 4 atoms): 3 to 21 s each on 4 vCPUs (AMD EPYC)."]}